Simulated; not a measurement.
{"formula": "MnPd2Cu", "space_group": "P4/mmm", "property": "magnetic ground state among collinear orders", "method": {"name": "r²SCAN", "program": "dft", "known_error": "On metals of V to Ni other than oxides and halides in our tests, it told rightly whether a magnet has a net moment or is an antiferromagnet in 82 of 96, made strong magnets' net moments 14% too large on average, and gave moments to 13 of 22 that have no magnetic order. Its competing phases and elements may have used one too. Put on one zero, their energies agreed within 0.13 meV per atom in nine of ten, but about one magnetic run in fifty ended in another state."}, "notes": ["The moments are spins alone, and a site's is that within a sphere whose radius is about 0.4 of its atom's shortest bond.", "The polarisation is averaged over about 0.1 eV.", "Moments that are too large can reverse the polarisation's sign, as they do in iron.", "In our tests r²SCAN made most magnetic metals' net moments too large, a few by over half. A weak moment can be several times too large, and even a large one may not be real."], "caution": "Some of these results are doubtful; see the notes after them.", "structure": {"cell": {"a": 4.002, "c": 3.5}, "sites": [["Mn", "1a", 0, 0, 0], ["Pd", "2e", 0, 0.5, 0.5], ["Cu", "1c", 0.5, 0.5, 0]], "relaxed_in": "r²SCAN", "starting_structure": "a calculated one from the Open Quantum Materials Database"}, "values": {"magnetic_order": "ferromagnetic", "kind_of_order_is_decided_in_this_method": true, "net_moment_μB_per_formula_unit": 4.55, "magnetisation_T": 0.95, "site_moments_μB": {"Mn": 4.13, "Pd": 0.17}, "spin_polarisation_at_fermi_level_percent": 0, "list_of_orders": [{"order": "parallel spins", "energy_meV_per_magnetic_atom": 0}, {"order": "spins opposed in none of the Mn–Mn pairs at 3.51 Å and 1/4 at 3.99 Å", "energy_meV_per_magnetic_atom": 7.0}, {"order": "spins opposed in none of the Mn–Mn pairs at 3.51 Å and half at 3.99 Å", "energy_meV_per_magnetic_atom": 20}, {"order": "spins opposed in all of the Mn–Mn pairs at 3.51 Å and half at 3.99 Å", "energy_meV_per_magnetic_atom": 28}]}, "ground_state": {"method": "r²SCAN", "program": "dft", "energy_above_hull_meV_per_atom": 0}, "notes_on_the_results": {"notes": ["By their coarse meshes of k-points, the list's energies can be several meV off.", "This is the lowest state found from ten collinear starts. The list's distances and energies, per Mn, are from rougher runs with fewer k-points, on the structure relaxed from parallel spins. With the two compared states relaxed and with the full k-points, the best other state of short period (spins opposed in none of the pairs at 3.51 Å and half at 3.99 Å) lies 31 meV per Mn higher. An order that turns over less often, as with two layers up and two down, or unevenly, as with one spin in four, lies closer to parallel spins, at +14.8 meV per Mn with the full k-points, but isn't counted as the best other state. The list leaves out further states, from +38 up."]}}